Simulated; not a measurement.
{"formula": "Ti4AuSnN2", "space_group": "P-6m2", "property": "Mössbauer parameters", "of": {"nucleus": "119Sn"}, "method": {"name": "r²SCAN", "program": "dft", "known_error": "In our tests its isomer shifts missed 27 measured ones by 0.12 mm/s on average, and its splittings were typically a quarter off, and too large for tin(II)."}, "notes": ["The parameters are for atoms at rest. Velocities are for the γ ray of 23.87 keV. The splitting has the sign of eQVzz, for the excited level's tabulated quadrupole moment Q of −132 mb (Stone, IAEA, INDC(NDS)-0833, 2021).", "The isomer shift is against CaSnO₃ or SnO₂, from the density at the nucleus by a straight line that is fitted to the measured shifts of 27 sites. How well it ranks similar crystals hasn't been tested.", "Spin–orbit coupling is left out, which can move the gradients at and beside Au and Sn. In our tests it moved some heavy elements' by next to nothing, and Bi's in Bi₂Se₃ by over half."], "structure": {"cell": {"a": 3.073, "c": 13.502}, "sites": [["Ti", "2g", 0, 0, 0.329], ["Ti", "2h", "1/3", "2/3", 0.1629], ["Au", "1a", 0, 0, 0], ["Sn", "1d", "1/3", "2/3", 0.5], ["N", "2i", "2/3", "1/3", 0.244]], "relaxed_in": "r²SCAN", "starting_structure": "a calculated one from the Open Quantum Materials Database"}, "values": {"sites": {"Sn": {"isomer_shift_mm_per_s": 1.96, "quadrupole_splitting_mm_per_s": 2.28, "Vzz_1e21_V_per_m2": -27.5, "asymmetry": 0, "Vzz_axis": "along c"}}}, "ground_state": {"method": "r²SCAN", "program": "dft", "energy_above_hull_meV_per_atom": 25, "magnetic_order": "none"}, "notes_on_the_results": {"notes": ["By Löwdin's projections, Sn's valence shell holds 1.41 s and 2.94 p electrons, of which the p orbital along the axis of Vzz holds 1.26 electrons, and the two across it 0.84 each on average. These counts move charge from anions to cations, so they compare only between sites with like neighbours, and to about 0.03 electron. In our tests such counts followed large changes of a gradient, but not always those of about 10%. In a few test crystals an s electron was worth about +3.6 mm/s of shift, and a p electron −0.4."]}, "run_times": {"this_property": ["r²SCAN single point with electric field gradients (8 atoms, 4,374 k-points): 17 s on 16 vCPUs (AMD EPYC).", "r²SCAN single point with electric field gradients (8 atoms, 2,205 k-points): 38 s on 4 vCPUs (AMD EPYC).", "r²SCAN single point (8 atoms, 1,024 k-points): 28 s on 4 vCPUs (AMD EPYC).", "Together these used 8.9 vCPU-minutes."]}}